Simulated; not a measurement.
{"formula": "Ce2PaO4Se", "space_group": "P4/mmm", "property": "magnetic ground state among collinear orders", "method": {"name": "r²SCAN+U (U = 1 eV on Ce)", "program": "dft", "known_error": "On oxides and halides of Ce and uranium we have tested it on only two measured magnets, which are too few to give its error."}, "notes": ["The moments are spins alone, and a site's is that within a sphere whose radius is about 0.4 of its atom's shortest bond.", "The values with spin–orbit coupling rest on a further run, with no atom moved and the spins started along c. All the others leave it out. A small change in Ce's spin doesn't show that the coupling matters little.", "The polarisation is averaged over about 0.1 eV.", "Few compounds of Pa have been made, so a missing competing phase is likelier than usual.", "A partly filled 5f shell has several states in r²SCAN, and a calculation can end in one that is up to 0.1 eV per atom above the lowest, with another gap and another ranking of the magnetic orders.", "The moments on protactinium are the spins alone, without the orbital moment, which opposes the spin and is usually as large or larger. The real moments on protactinium, and their order, may be quite different, or they may vanish."], "caution": "Some of these results are doubtful; see the notes after them.", "values": {"magnetic_order": "ferromagnetic", "kind_of_order_is_decided_in_this_method": true, "net_moment_μB_per_formula_unit": 3.0, "magnetisation_T": 0.25, "site_moments_μB": {"Ce": 0.95, "Pa": 0.71}, "spin_polarisation_at_fermi_level_percent": 100, "whole_band_gap_of_the_insulating_spin_eV": 3.21, "with_spin_orbit": {"sizes_of_spin_moments_μB": {"Ce": 0.95, "Pa": 0.56}, "net_spin_moment_μB_per_formula_unit": 2.85}, "without_it_on_the_same_k_points": {"sizes_of_spin_moments_μB": {"Ce": 0.95, "Pa": 0.69}, "net_spin_moment_μB_per_formula_unit": 3.0}, "list_of_orders": [{"order": "parallel spins", "energy_meV_per_magnetic_atom": 0}, {"order": "spins opposed in none of the Pa–Pa pairs at 3.92 Å, all of the Ce–Ce pairs at 3.80 Å, none at 3.92 Å and none of the Ce–Pa pairs at 3.81 Å", "energy_meV_per_magnetic_atom": 3.9}, {"order": "spins opposed in none of the Pa–Pa pairs at 3.92 Å, all of the Ce–Ce pairs at 3.80 Å, none at 3.92 Å and half of the Ce–Pa pairs at 3.81 Å", "energy_meV_per_magnetic_atom": 7.9}, {"order": "Ce opposed to Pa (spins opposed in none of the Pa–Pa pairs at 3.92 Å, none of the Ce–Ce pairs at 3.80 Å, none at 3.92 Å and all of the Ce–Pa pairs at 3.81 Å)", "energy_meV_per_magnetic_atom": 9.0}, {"order": "spins opposed in all of the Pa–Pa pairs at 3.92 Å, none of the Ce–Ce pairs at 3.80 Å, all at 3.92 Å and half of the Ce–Pa pairs at 3.81 Å", "energy_meV_per_magnetic_atom": 18.5}]}, "structure": {"cell": {"a": 3.929, "c": 9.074}, "sites": [["Ce", "2g", 0, 0, 0.2895], ["Pa", "1c", 0.5, 0.5, 0], ["O", "4i", 0, 0.5, 0.1494], ["Se", "1d", 0.5, 0.5, 0.5]], "relaxed_in": "r²SCAN+U (U = 1 eV on Ce)", "starting_structure": "a calculated one from the Alexandria database"}, "ground_state": {"method": "r²SCAN+U", "program": "dft", "energy_above_hull_meV_per_atom": 16}, "notes_on_the_results": {"notes": ["By their coarse meshes of k-points, the list's energies can be several meV off.", "This is the lowest state found from 19 collinear starts. The list's distances and energies, per Ce or Pa atom, are from rougher runs with fewer k-points, on the structure to which parallel spins first relaxed. With the two compared states relaxed and with the full k-points, the best other state (spins opposed in none of the Pa–Pa pairs at 3.92 Å, none of Ce–Ce at 3.80 Å, all at 3.92 Å and half of Ce–Pa at 3.81 Å) lies 4.6 meV per Ce or Pa atom higher. The list leaves out further states, from +10.6 up.", "Parallel spins gain 9.2 meV per Ce or Pa atom by a distortion that changes the crystal's symmetry, to which an opposed order led, and the comparison allows for that. Much of that gain may come from another filling of the f orbitals, and not from the atoms' moves.", "A distortion to a lower symmetry strains the crystal by up to 0.9% and shifts atoms by up to 0.06 Å, which is averaged out in the structure that is given. Before that averaging, Pa has 8 O (4 at 2.35, 2 at 2.42 and 2 at 2.44 Å); Ce has 4 O (1 at 2.32, 2 at 2.34 and 1 at 2.36 Å).", "The electrons with a U may settle in several states, and this is the lowest that a search found in this cell. The orbitals with a U have less symmetry than the starting structure, and the atoms were free to follow. The moment on Ce is the spin alone, without the orbital moment, which opposes the spin and is usually larger. A run that starts from free atoms' orbitals, with high parallel spins, ends instead in another metallic state. That lies 22 meV per atom above the lowest state that a search of the orbitals finds, with both on a starting guess that a learned potential had relaxed and DFT hadn't.", "It is a half-metal, with its gap in the minority spin. r²SCAN puts the filled 5f levels of protactinium too high and the empty ones too low, which can close a gap, and then makes its magnetic order and spin polarisation unreliable. Such salts are usually insulators, so the real crystal may well have a gap.", "Spin–orbit coupling takes the ground state's density of states at the Fermi level from 0.26 to 0.32 per eV per atom."]}}